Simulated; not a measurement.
{"formula": "CaAgGa6", "space_group": "P4/mmm", "property": "electric field gradients and quadrupole couplings", "method": {"name": "r²SCAN", "program": "dft", "known_error": "In our tests on 74 crystals, 83 quadrupole couplings of various elements lay typically 10% from the measured ones, and within 25% four times in five, though small ones can be far off."}, "notes": ["The gradients are for atoms at rest. Vzz is the tensor's principal value of largest size. A coupling is the size of eQVzz/h, for the isotope's tabulated quadrupole moment Q (Stone, IAEA, INDC(NDS)-0833, 2021). A site's number counts its element's sites in the structure's order."], "caution": "Some of these results are doubtful; see the notes after them.", "structure": {"cell": {"a": 4.498, "c": 7.778}, "sites": [["Ca", "1a", 0, 0, 0], ["Ag", "1b", 0, 0, 0.5], ["Ga", "2h", 0.5, 0.5, 0.1568], ["Ga", "4i", 0, 0.5, 0.3229]], "relaxed_in": "r²SCAN", "starting_structure": "a calculated one from the Alexandria database"}, "values": {"sites": {"Ca": {"Vzz_1e21_V_per_m2": 0.22, "asymmetry": 0.0, "isotope": "43Ca", "quadrupole_coupling_size_MHz": 0.218, "highest_NQR_line_MHz": 0.047}, "Ag": {"Vzz_1e21_V_per_m2": 3.6, "asymmetry": 0.0}, "Ga1": {"Vzz_1e21_V_per_m2": -3.62, "asymmetry": 0.0, "Vzz_axis": "along c (towards a neighbouring Ga)", "isotope": "69Ga", "quadrupole_coupling_size_MHz": 15.0, "highest_NQR_line_MHz": 7.48}, "Ga2": {"Vzz_1e21_V_per_m2": -3.52, "asymmetry": 0.51, "Vzz_axis": "along c (towards a neighbouring Ga)", "isotope": "69Ga", "quadrupole_coupling_size_MHz": 14.6, "highest_NQR_line_MHz": 7.59}}}, "ground_state": {"method": "r²SCAN", "program": "dft", "energy_above_hull_meV_per_atom": 20, "magnetic_order": "none"}, "notes_on_the_results": {"notes": ["By Löwdin's projections, Ga1's p orbital along the axis of Vzz holds 0.79 electrons, and the two across it 0.77 each on average; Ga2's p orbital along the axis of Vzz holds 0.76 electrons, and the two across it 0.67 each on average. These counts move charge from anions to cations, so they compare only between sites with like neighbours, and to about 0.03 electron. In our tests an imbalance of under 0.2 electron followed the gradient poorly.", "At Ca and Ag, a coarser mesh of k-points may change the gradient by up to a quarter, or by 0.04 × 10²¹ V/m² where it is small."]}, "run_times": {"this_property": ["r²SCAN single point with electric field gradients (8 atoms, 2,592 k-points): 13 s on 16 vCPUs (AMD EPYC).", "r²SCAN single point with electric field gradients (8 atoms, 1,152 k-points): 22 s on 4 vCPUs (AMD EPYC).", "r²SCAN single point (8 atoms, 576 k-points): 22 s on 4 vCPUs (AMD EPYC).", "Together these used 6.4 vCPU-minutes."]}}